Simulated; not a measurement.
{"formula": "Y11Fe4Ga9", "space_group": "Cmmm", "property": "orbital make-up of the electronic states", "method": {"name": "r²SCAN, with Löwdin's projections of the states", "program": "our DFT code", "known_error": "In our tests on 61 crystals, our DFT code and VASP agreed within 0.05 eV on a centre and 1 point on a share nine times in ten, but another choice of orbitals often changes a share by 10 to 60% of itself, and typically moves a centre by 0.1 eV, or by 0.3 for an early metal's d and 0.7 for a metal's p."}, "notes": ["Our DFT code projects the states on free atoms' orbitals, made orthogonal by Löwdin's method, and our own script averages over energy, so counts and shares are approximate.", "A shell's centre is the mean energy of the middle 80% of its filled states, over all its element's atoms, and its marks are the means around their 10% and 90% points. Its count includes its share of the bonds, so a formally empty shell has one too.", "Energies are from the Fermi level, and states are counted down to −12 eV, or −17 for Y 4d, Ga 4s and Ga 4p. A shell may have gaps between its marks, so its centre is a mean and needn't be a level. Weight in a distant band can pull a mark far out, and the centre too.", "Densities of states are of both spins, and are converged to about 5%, except beside narrow peaks and in dips. Those at the Fermi level are averaged over about 0.1 eV, so beside a steep edge they take in its tail.", "The rest of the states lies in shells that aren't named, such as most elements' outer s, or in no orbital, as between the atoms. Most metals' empty p shells aren't projected on, so their neighbours' counts and shares take in part of that weight.", "The d shell of Y is wide enough to take in part of the neighbours' states, so its weight in the filled states and at the Fermi level can be too high.", "The remaining notes are on the crystal's structure and ground state.", "r²SCAN puts the magnetic metals Cr, Fe and Co too low in energy beside many of their compounds, so one that has been made can seem unstable, most of all where that element is among its competing phases.", "r²SCAN can give a metal moments that are too large, or that the real one lacks, and can choose the wrong order."], "structure": {"cell": {"a": 13.646, "b": 20.437, "c": 3.679}, "sites": [["Y", "2a", 0, 0, 0], ["Y", "4g", 0.3007, 0, 0], ["Y", "4i", 0, 0.1697, 0], ["Y", "4i", 0, 0.3702, 0], ["Y", "8p", 0.2437, 0.1696, 0], ["Fe", "8q", 0.1476, 0.4025, 0.5], ["Ga", "2c", 0.5, 0, 0.5], ["Ga", "8q", 0.1033, 0.2694, 0.5], ["Ga", "8q", 0.1494, 0.0704, 0.5]], "relaxed_in": "r²SCAN", "starting_structure": "a guess, made by putting other elements into a known structure and scaling its cell"}, "values": {"filled_shells": {"Y 4d": {"electrons_per_atom": 2.2, "centre_eV": -1.91, "lower_mark_eV": -5.5, "upper_mark_eV": -0.3}, "Fe 3d": {"electrons_per_atom": 6.8, "centre_eV": -1.87, "lower_mark_eV": -3.0, "upper_mark_eV": -0.4}, "Ga 4s": {"electrons_per_atom": 1.2, "centre_eV": -6.35, "lower_mark_eV": -7.7, "upper_mark_eV": -3.7}, "Ga 4p": {"electrons_per_atom": 2.3, "centre_eV": -1.99, "lower_mark_eV": -4.7, "upper_mark_eV": -0.6}}, "states_at_the_fermi_level_per_eV_per_atom": 0.45, "mean_states_per_eV_per_atom_in_ranges_from_the_fermi_level": {"−1.5 to 0 eV": 0.83, "−0.3 to 0 eV": 0.74, "0 to 0.3 eV": 0.45, "0 to 1.5 eV": 0.59}, "shares_at_the_fermi_level_percent": {"Y 4d": 49, "Fe 3d": 23, "Ga 4p": 19, "Ga 4s": 1, "the rest": 7}, "states_at_the_fermi_level_per_eV_per_atom_of_its_element": {"Y 4d": 0.48, "Fe 3d": 0.63, "Ga 4s": 0.013, "Ga 4p": 0.23}}, "ground_state": {"method": "r²SCAN", "program": "our DFT code", "energy_above_hull_meV_per_atom": 183, "magnetic_order": "antiferromagnetic"}, "notes_on_the_results": {"notes": ["Within 1.5 eV of the Fermi level the density of states, per eV and atom and averaged over about 0.1 eV, is highest (1.08) at −0.70 eV. Within 1.5 eV of the Fermi level it is lowest (0.42) at +0.05 eV."]}, "run_times": {"this_property": ["Our DFT code, r²SCAN single point with density of states (48 atoms, 90 k-points, 360-point k-mesh for the density of states, spin-polarised): 15 min on 16 vCPUs (Intel Xeon)."]}}